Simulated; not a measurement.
{"formula": "Gd2AsCl2", "space_group": "P-3m1", "property": "magnetic ground state among collinear orders", "method": {"name": "r²SCAN+rVV10", "program": "dft", "known_error": "On compounds whose moments are Gd's in our tests, it told rightly whether a magnet has a net moment or is an antiferromagnet in 74 of 88, and gave a net moment to 14 of the 68 antiferromagnets. Its competing phases and elements may have used any of our builds. Put on one zero, their energies agreed within 0.13 meV per atom in nine of ten, but about one magnetic run in fifty ended in another state."}, "notes": ["The moments are spins alone, and a site's is that within a sphere whose radius is about 0.4 of its atom's shortest bond.", "Without a U, r²SCAN+rVV10 can turn an insulating oxide or halide with moments into a metal."], "caution": "Some of these results are doubtful; see the notes after them.", "values": {"magnetic_order": "antiferromagnetic", "kind_of_order_is_decided_in_this_method": true, "net_moment_μB_per_formula_unit": 0.0, "site_moments_μB": {"Gd": [7.04, -7.04]}, "list_of_orders": [{"order": "the ground state's order (spins opposed in all of the Gd–Gd pairs at 3.99 Å and none at 6.45 Å)", "energy_meV_per_magnetic_atom": -15.7}, {"order": "spins opposed in all of the Gd–Gd pairs at 3.99 Å and all at 6.45 Å", "energy_meV_per_magnetic_atom": -12.2}, {"order": "spins opposed in 1/3 of the Gd–Gd pairs at 3.99 Å and 1/3 at 6.45 Å", "energy_meV_per_magnetic_atom": -11.0}, {"order": "spins opposed in 1/3 of the Gd–Gd pairs at 3.99 Å and 2/3 at 6.45 Å", "energy_meV_per_magnetic_atom": -10.9}, {"order": "parallel spins", "energy_meV_per_magnetic_atom": 0}]}, "structure": {"cell": {"a": 4.044, "c": 9.243}, "sites": [["Gd", "2d", "1/3", "2/3", 0.1756], ["As", "1a", 0, 0, 0], ["Cl", "2d", "1/3", "2/3", 0.6517]], "relaxed_in": "r²SCAN+rVV10", "starting_structure": "a calculated one, made by putting other elements into a structure from the Materials Project or the Crystallography Open Database and relaxing it with the learned potential PET-OMat"}, "ground_state": {"method": "r²SCAN+rVV10", "program": "dft", "energy_above_hull_meV_per_atom": 0}, "notes_on_the_results": {"notes": ["By their coarse meshes of k-points, the list's energies can be several meV off.", "Spins are opposed in all of the Gd–Gd pairs at 4.00 Å and in none at 4.04 Å. The spins form (001) layers 3.2 to 6.0 Å apart, two up and two down.", "This is the lowest state found from 13 collinear starts. The list's distances and energies, per Gd, are from rougher runs with fewer k-points, on the structure relaxed from parallel spins. With the two compared states relaxed and with the full k-points, this state lies 10.7 meV per Gd below parallel spins. The list leaves out further states, from −10.0 up.", "r²SCAN+rVV10 can choose the wrong magnetic order in a metal."]}}